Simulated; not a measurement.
{"formula": "IrS2", "space_group": "Pnma", "property": "relaxed structure and ground state", "method": {"name": "RPBE", "program": "dft", "in_general": "The crystal is relaxed with density functional theory in a plane-wave PAW code, using RPBE, a GGA functional, with spin. DFT starts from a learned potential's guess (PET-MAD or PET-OMat) where that lies near the starting structure, and from the starting structure too where the guess goes far. A few collinear magnetic orders are tried wherever a moment survives, and the relaxation keeps the starting symmetry unless such an order lowers it. All this is at 0 K, for perfectly ordered crystals, without zero-point energy, spin–orbit coupling, a Hubbard U or long-range dispersion forces."}, "values": {"volume_Å3_per_atom": 17.48, "density_g_per_cm3": 8.12, "formation_energy_eV_per_atom": -0.296, "band_gap_eV": 0.47, "least_direct_gap_eV": 0.6, "magnetic_order": "none"}, "structure": {"cell": {"a": 20.206, "b": 3.626, "c": 5.725}, "sites": [["Ir", "4c", 0.0774, 0.25, 0.0716], ["Ir", "4c", 0.3038, 0.25, 0.0579], ["S", "4c", 0.1242, 0.25, 0.4508], ["S", "4c", 0.2624, 0.25, 0.6801], ["S", "4c", 0.3598, 0.25, 0.4346], ["S", "4c", 0.4907, 0.25, 0.7189]], "relaxed_in": "RPBE", "starting_structure": "a measured one from the Crystallography Open Database", "before_relaxation": {"space_group": "Pnma", "cell": {"a": 19.791, "b": 3.567, "c": 5.624}, "sites": [["Ir", "4c", 0.0769, 0.25, 0.076], ["Ir", "4c", 0.3038, 0.25, 0.0599], ["S", "4c", 0.1247, 0.25, 0.4531], ["S", "4c", 0.2631, 0.25, 0.672], ["S", "4c", 0.3585, 0.25, 0.4388], ["S", "4c", 0.4908, 0.25, 0.727]]}}, "measured": ["Measured at an unlisted temperature: a = 19.791 Å, b = 3.567 Å and c = 5.624 Å (Jobic et al., Journal of Solid State Chemistry 89, 315, 1990; COD 1538595). The relaxed volume is 5.7% larger. In the measured cell, the relaxed fractional coordinates put every atom within 0.05 Å of its measured place. One S atom's nearest S in the measured crystal lies at 2.30 Å, and in the relaxed one those two lie 2.42 Å apart. Either the calculation or the measurement may be at fault, since published coordinates are often much less sure than the cell."], "notes_on_the_results": {"notes": ["Relaxed IrS₂: space group Pnma, 24 atoms in the primitive cell, 17.48 Å³ per atom, 8.12 g/cm³", "Neighbours: Ir1 has 6 S at 2.35 to 2.43 Å [IrS₆ octahedron, angles 80 to 101°]. Ir2 has 6 S at 2.32 to 2.44 Å [IrS₆ octahedron, angles 81 to 100°]. S1 has 3 Ir (1 at 2.37 and 2 at 2.40 Å). S2 has 3 Ir (1 at 2.32 and 2 at 2.36 Å) and 1 S at 2.42 Å. S3 has 3 Ir (2 at 2.35 and 1 at 2.44 Å) and 1 S at 2.42 Å. S4 has 3 Ir (1 at 2.42 and 2 at 2.43 Å). The shortest Ir–Ir distance is 3.63 Å.", "Formation energy: −0.296 eV per atom, from fcc Ir (space group Fm-3m) and orthorhombic S₈ (space group Fddd).", "Magnetism: no moments survive from a start with parallel spins.", "Band gap (RPBE): 0.47 eV, indirect, from a point near k = (0, 0.15, 0.17) to the zone-boundary point k = (0, 0.5, 0.5). The least direct gap is 0.60 eV, at a point near k = (0, 0, 0.1). Here k is in the reciprocal axes of the conventional cell."]}, "run_times": {"this_calculation": ["RPBE single point, 3 runs (24 atoms): from 29 s (120 k-points) to 42 s (24 k-points, spin-polarised) on 4 vCPUs (Intel Xeon), summing to 1.8 min.", "RPBE relaxation (24 atoms, 48 k-points, 8 steps): 43 s on 16 vCPUs (AMD EPYC).", "RPBE single point with band energies, 2 runs (24 atoms, 56 k-points): 8 s (bands at 32 k-points) and 14 s (bands at 82 k-points) on 16 vCPUs (AMD EPYC).", "RPBE single point with band energies (24 atoms, 56 k-points, bands at 7 k-points): 32 s on 4 vCPUs (Intel Xeon).", "Together these used 26 vCPU-minutes."]}}